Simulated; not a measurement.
{"film": "Ru", "face": "Ru(0001)", "precursor": "Ru(MeCp)2", "co_reactants": ["O2", "CH3OH"], "abbreviations": {"MeCpH": "1-methylcyclopentadiene, C6H8", "MeCp": "methylcyclopentadienyl, C6H7"}, "about": "A calculated cycle of thermal atomic layer deposition (ALD), in growth on one face of the film itself, so it says nothing of nucleation on another material. Its values are calculated, and use a measurement only where they say so. The precursor and the process may never have been tried, and volatility wasn't calculated. * marks an adsorbed species, (g) a gas and (s) a solid. Formulas show which atoms are joined, and no multiple bonds.", "caveat": "In rev-vdW-DF2's tests of this slab with Cl, CO and an adatom, a finer k-mesh than the energies' moved an energy of adsorption by up to 0.01 eV (0.5%), a wider cell (where the site was the same) by 0.01 eV (0.6%), and more held layers by 0.07 eV (3.3%), where the percentages are of those energies' mean size.", "series": ["Thermal ALD on Ru(0001) with O2 and then CH3OH, in which the metal's precursor changes", "Thermal ALD on Ru(0001) from Ru(MeCp)2, in which the co-reactant changes", "Thermal ALD from Ru(MeCp)2 and O2 and then CH3OH, in which the film or its face changes"], "conditions": "Ru(MeCp)2 at 10 Pa for 2 s, then O2 at 100 Pa for 10 s, then CH3OH at 100 Pa for 10 s, each followed by 5 s in vacuum.", "method": {"slab": "The slab was cut from the crystal at rev-vdW-DF2's lattice (a = 2.711, c = 4.276 Å), and is 6.4 Å thick, with its lowest 50% of atoms held.", "dft": "Plane-wave PAW DFT in our DFT code. Each adsorbed fragment and each step was calculated alone on a slab about 11 to 14 Å wide. Learned potentials proposed poses and paths, and rev-vdW-DF2 gave the structures and the adsorbates' harmonic vibrations. r²SCAN+rVV10, optB88-vdW and RPBE are single points on those. optB88-vdW is close kin to rev-vdW-DF2, so their agreement shows little. RPBE has no dispersion, and can leave a molecule unbound on those structures, which acts as a false barrier to its landing, so its kinetics means little for bulky precursors.", "network": "The steps were listed by rule: the loss of each ligand, the scissions of small fragments, chosen transfers of H and of ligands, and the ways to volatile products. A step outside that list may be faster. A metal complex or silane that any of our cycles doses is taken only in the pose in which it lands, even where a step makes it on the face. Some have a form that is lower by 0.2 to about 2 eV, so such a step can be far too slow. A larger ligand breaks down only by the one or two routes that a rough search with the learned potential PET-MAD found easiest, and takes H in one order. That choice matters: for one Ru precursor, adding other cycles' carbon fragments cut the growth 7 to 600 times, and the precursor's own deposition thousands of times.", "rates": "Harmonic transition-state theory, on the adsorbates' own modes less a saddle's lowest, with those under 50 cm⁻¹ raised to that, and ideal gases with their full entropy. There's no tunnelling, and equivalent paths count once. Diffusion and a molecule's landing in its adsorbed state are assumed to have no barrier. An atom joins or leaves a solid, with no barrier, as a bare adatom. On a flat face a lone one usually lies well above the solid, so the last ligand may leave more easily at a real step or island. A metal atom can also do so with one of the face's O, as at a kink, and in a further run with one halogen. Either can give etching, which may or may not be real. Where DFT's layers of a compound film's own elements, or of Al or Zn, gather into islands, atoms also pass straight between those and the solids, which can speed etching as well as growth, though a step's values are a lone adatom's. Other atoms first have to leave theirs.", "simulation": "Our own mean-field rate equations, with 15 sites a nm² and nothing fitted to measurements, ran from the clean face for up to 100 cycles. Residues can go on building up for thousands, so even a growth that isn't marked as still changing may later fall, or stop. By-products never return, one with a metal, Si or B but no C or H leaves no faster than its vapour pressure in that functional allows (where it isn't also a reactant, and the calculated solids and 100 Pa of O2 can make it up; RPBE's is often many powers of ten above the others', and can give false etching), and the face keeps its structure. In a cycle, residues stay on top and block the face, and a solid that their chemical potentials favour is only noted. The precursor was also run by itself, on the steps that all its cycles on this face share, and once more with its metal's carbides, nitrides, oxides and phosphides free to grow and one atomic layer of the film within reach. Any carbon of its own can also become graphite, with no barrier, in a third such run, and in no other. In those three its own O, and its N except on a nitride, are crowded as its other fragments are. No other solid has a surface of its own, so the model can miss the growth of an oxide that ends a real window. The cycles ended sooner only where they repeated exactly, or were very slow to integrate. Any others are marked as still changing if their deposit varied by over 5% plus 0.005 atoms a nm² in the last 30, unless they swing. A swing's mean can depend on the time steps. Bare foreign adatoms that are under 1e-20 a site name no solid, unless the face also holds islands of them, or bare carbon chains.", "crowding": "A fragment's binding weakens as in DFT's layers of it, or of one with the same two or more atoms other than H, and steeply beyond the densest, which a small cell can make too sharp for a large ligand. Any other, and NH3, is raised by the layer's spreading pressure times its van der Waals footprint, and if it's volatile by at most its binding. Any attraction in DFT's layers is left out, unless single atoms gather into islands. A gas with a calculated vapour pressure counts as volatile above 1e-4 Pa, a sharp switch that can itself start or stop the growth. Only this cycle's own layers lend their curves, so another cycle on this face may crowd the same fragment differently. A molecule that may lie on top of the layer takes almost no room, so one that evaporates slowly can pile up past a layer. A metal complex's saddle is raised as its reactants are, and any other by the mean of its two sides. There are no hydrogen bonds between unlike species, so NH3 and H2O are hindered too much. In 5678 of our rev-vdW-DF2 calculations of a fragment or a saddle in a layer of another, made after this rule was chosen, the mean rise was 0.52 eV, and 0.80 eV by this rule, whose mean error was 0.50 eV (77% of the rises' mean size). 40% of those layers were of O, CO, Cl or F, and 75% on pure metals. A full layer can jam, since a step's products need their whole size in it, which can give a false lack of growth. Growth can be very sensitive to those sizes: making one residue 7% smaller cut one cycle's a hundredfold, and giving fragments that differ only in H their own sizes, in place of one, moved some onsets by over 200 K, in several functionals alike. The model also assumes that H crowds only H, that bare metal atoms crowd only each other, that a co-reactant's own O, N, halogen, Si, B, Al or Zn species crowd only each other (but for O beside a halide or oxide precursor), and that all the rest crowd each other. In DFT's layers those groups do crowd each other. The assumption stands in for a real layer's defects and for reactions on top of it, so the groups' amounts can add up to more than a real face holds. One further run has a single group. Where a layer was calculated in two cells, and its lone fragment binds more strongly in the wider one than in the narrower, that gain is left out, as is any smaller repulsion."}, "checks_against_measurements": ["This model missed our pass mark against published processes (70% of each outcome right, and temperatures within 50 K, better than guessing their median and 75% in order). So did an earlier version, whose cases guided its changes. It ran at its own doses, on flat faces, and is fitted to no case, but wasn't built blind to any. Growth counted, self-limited or not, at any temperature that the paper tried, unless one foreign solid stayed favoured. The figures are rev-vdW-DF2's. Its new cases are too few for a pass. Of 6 processes that grew the metal, it grew it in 3, but all of those are just old cases with one more dose. In 6 that grew an oxide or a nitride, it grew no metal, but nothing else either. For 7 precursors, its temperatures of decomposition were a mean 219 K from the published ones (42% of the absolute temperature; +162 K with its sign), or 120 K (23%; +40 K) if their carbon can become graphite, against 85 K for guessing their median. Many of the published ones are only upper bounds, and one is disputed. On the old cases, which are no test of the changes, it grew the metal in 19 of the 24 that did (RPBE in 4, and rev-vdW-DF2 in 2 if every adsorbate crowds every other), and wrongly in 3 of the 11 that didn't. It was off by 78 K (16%; +58 K) in 18 lowest reported temperatures of growth, against 47 K for guessing, and by 267 K (50%; +255 K) in 8 of decomposition, or 126 K (24%; +37 K) with graphite, against 86 K. Temperatures outside 50 to 650 °C count as those ends, and without graphite 9 of the 15 precursors didn't decompose below 650 °C. Most of the processes that grew the metal burn the ligands of Ru, Rh or Ir, and none confirms the model's growth from a chloride, or of a silicide or an aluminide.", "Against the tabulated enthalpies of 26 whole reactions of 12 precursors (halides, carbonyls and RuO₄), for each molecule of precursor, the mean absolute error was 1.57 eV (47% of the mean size) in rev-vdW-DF2, 1.59 (47%) in r²SCAN+rVV10, 1.94 (57%) in optB88-vdW and 1.76 (52%) in RPBE. Every one was too far uphill in every method, so the methods' spread doesn't show this error. VASP repeated three of them in all but RPBE, and was a further 0.05 to 0.36 eV uphill (2% to 13% of the error). In rev-vdW-DF2, 93 differences between them of over 0.3 eV (5.1 on average) were 15% off, and 95% had the right sign. So rev-vdW-DF2 missed our pass mark (0.5 eV and 15%). For 3 that burn two precursors' ligands, the mean absolute error was 5.53 eV (8.9% of the mean size) in rev-vdW-DF2, 4.46 (7.1%) in r²SCAN+rVV10, 5.67 (9.1%) in optB88-vdW and 4.88 (7.8%) in RPBE. So rev-vdW-DF2 missed our pass mark (the same).", "Against 15 barriers of small molecules on Ru, Rh, Ir and NiAl, derived from measurements (three are those of functionals that match molecular beams, one of them RPBE), the mean absolute error was 0.41 eV (46% of the mean size) in rev-vdW-DF2, 0.50 (55%) in r²SCAN+rVV10, 0.35 (39%) in optB88-vdW and 0.16 (18%) in RPBE. On average rev-vdW-DF2 put the 7 from the gas 0.56 eV (77%) too low, the 5 splittings on the surface 0.29 eV (31%) too low and the 3 recombinations 0.28 eV (22%) too high. In rev-vdW-DF2, 29 differences between them of over 0.2 eV (0.87 on average) were 58% off, and 86% had the right sign. So rev-vdW-DF2 missed our pass mark (0.2 eV and 25%, with differences under 50% off and 85% right in sign). RPBE met it. Trends between faces are barely tested. No measured case had a halogen, a precursor or a large ligand, or was on Mo or a silicide.", "Against 9 binding energies of H, O and small molecules on Ru, Rh and Ir, derived from measurements, the mean absolute error was 0.33 eV (29% of the mean size) in rev-vdW-DF2, 0.49 (43%) in r²SCAN+rVV10, 0.33 (29%) in optB88-vdW and 0.29 (25%) in RPBE. In rev-vdW-DF2, all of them were too strong. RPBE's error is mostly that of NH₃ and two alkanes, which it binds too weakly or not at all. In rev-vdW-DF2, 7 differences between them of over 0.2 eV (0.61 on average) were 25% off, and 100% had the right sign. So rev-vdW-DF2 missed our pass mark (0.2 eV and 25%, with differences under 50% off and 85% right in sign). Trends between faces are barely tested. No measured case had a halogen, a precursor or a large ligand, or was on Mo or a compound."], "this_network": {"fragments": 84, "steps": {"with a saddle": 138, "with no saddle on their lowest proposed path": 4, "with an estimated top": 4}, "layers": 11}, "how_steps_are_given": "Each functional's list is the reaction energy and the barrier (electronic, in eV), and log10 of the rate constant per second at 200, 300 and 400 °C. All are for the bare face, and count from reactants that lie apart, so crowding changes them. A rate is the constant times each reactant's coverage, and a landing's is for one site at its dose's pressure. The bonds and the prefactor are rev-vdW-DF2's, and the prefactor goes with the electronic barrier at 300 °C. The lists of fastest steps rank only scissions, chosen transfers and desorption, and not additions or most other reverse steps, which may be faster.", "cycle": {"simulation": "rev-vdW-DF2's at 300 °C", "outcome": "self-limited growth", "its last cycle's balance for each Ru atom, to two figures, without traces but with side reactions, which an endless supply of gas can make huge": "Ru(MeCp)2(g) + 130 CH3OH(g) + 17 O2(g) → Ru(s) + 23 CO2(g) + 120 CO(g) + 270 H2(g) + 0.27 H2O(g)", "route": "One closed route along that cycle's net flows, for one unit of Ru. Others run beside it, so its net reaction needn't be the balance. On balance this route takes up no CH3OH.", "net": {"reaction": "Ru(MeCp)2(g) + 12 O2(g) → Ru(s) + 12 CO2(g) + 7 H2(g)", "electronic energy, and free energy at 200, 300 and 400 °C with each gas at 1 bar, in eV": {"rev-vdW-DF2": [-47.28, -51.32, -51.98, -52.66], "r²SCAN+rVV10": [-46.16, -50.21, -50.86, -51.54], "optB88-vdW": [-47.66, -51.7, -52.36, -53.04], "RPBE": [-46.75, -50.79, -51.45, -52.13]}, "agreement": "The functionals agree on the sign at 300 °C, where they differ by up to 1.50 eV, or 3% of its mean size.", "by_other_methods": {"about": "Enthalpy at 298 K, partly from measurement. The gases and the solid's free atoms are in each method, in Gaussians, with rev-vdW-DF2's vibrations. The atoms condense by their elements' measured enthalpies of sublimation (CRC Handbook, 2000), and a compound forms from its elements in rev-vdW-DF2. It has no spin–orbit coupling, whose lowering of a heavy atom would put deposition further downhill. No rate or simulation uses it. Against the tabulated enthalpies of 12 reductions of gaseous halides and oxides by H₂, the mean absolute error was 0.46 eV (20% of the mean size) in ωB97M-V, 0.55 (23%) in ωB97M(2) and 0.35 (15%) in CCSD(T). So ωB97M-V missed our pass mark (0.5 eV and 15%). On the 26 reactions by which the slabs' methods were checked, the mean absolute error was 0.72 eV (21% of the mean size) in ωB97M-V, 0.85 (25%) in ωB97M(2) and 0.32 (9.4%) in CCSD(T). On the 3 that burn ligands, the mean absolute error was 1.68 eV (2.7% of the mean size) in ωB97M-V, 1.68 (2.7%) in ωB97M(2) and 0.32 (2.1%) in CCSD(T) (on the 1 that gave a value). No scored case had Rh or Ir.", "enthalpy_at_25_°C_eV": {"CCSD(T)": -50.06, "ωB97M-V": -49.42, "ωB97M(2)": -49.21}}}, "doses": [{"dose": "Ru(MeCp)2", "sum": "Ru(MeCp)2(g) → Ru(s) + 2 CCHCHCHC* + 1/2 CCHCHC* + 7/2 H2(g)", "steps": [{"step": "Ru(MeCp)2(g) → Ru(MeCp)2*", "rev-vdW-DF2": [-1.3, 0.0, 3.7, 3.7, 3.6], "r²SCAN+rVV10": [-1.64, 0.0, 3.7, 3.7, 3.6], "optB88-vdW": [-1.27, 0.0, 3.7, 3.7, 3.6], "RPBE": [0.49, 0.49, -5.9, -4.9, -4.1]}, {"step": "Ru(MeCp)2* → Ru(cyclo[C(CH2)CHCHCHCH])(MeCp)* + H*", "rev-vdW-DF2": [-1.96, 0.43, 9.8, 10.5, 10.9], "r²SCAN+rVV10": [-2.13, 0.41, 10.1, 10.7, 11.1], "optB88-vdW": [-1.8, 0.55, 8.6, 9.5, 10.1], "RPBE": [-0.96, 0.7, 7.0, 8.1, 8.9], "bonds_at_the_saddle": "C–H 1.44 Å", "log10_prefactor": 14.3}, {"step": "Ru(cyclo[C(CH2)CHCHCHCH])(MeCp)* → Ru(MeCp)* + cyclo[C(CH2)CHCHCHCH]*", "rev-vdW-DF2": [0.05, 12.6, 12.7, 12.8], "r²SCAN+rVV10": [-0.92, 0.05, 12.6, 12.7, 12.8], "optB88-vdW": [-0.96, 0.0, 13.0, 13.1, 13.1], "RPBE": [-1.08, 0.11, 12.0, 12.2, 12.4], "bonds_at_the_saddle": "Ru–C 2.47 Å", "log10_prefactor": 13.2}, {"step": "Ru(MeCp)* → Ru(cyclo[C(CH2)CHCHCHCH])* + H*", "rev-vdW-DF2": [-0.07, 0.76, 5.6, 6.7, 7.6], "r²SCAN+rVV10": [-0.21, 0.75, 5.7, 6.8, 7.6], "optB88-vdW": [0.14, 0.87, 4.4, 5.8, 6.7], "RPBE": [0.47, 1.12, 1.8, 3.6, 4.9], "bonds_at_the_saddle": "C–H 1.58 Å", "log10_prefactor": 13.4}, {"step": "Ru(cyclo[C(CH2)CHCHCHCH])* → Ru* + cyclo[C(CH2)CHCHCHCH]*", "note": "Its top is the highest of several saddles.", "rev-vdW-DF2": [-0.51, 0.46, 8.4, 9.2, 9.7], "r²SCAN+rVV10": [-0.44, 0.58, 7.1, 8.1, 8.8], "optB88-vdW": [-0.52, 0.46, 8.4, 9.2, 9.7], "RPBE": [-0.16, 0.91, 3.7, 5.3, 6.4], "bonds_at_the_saddle": "Ru–C 2.29 Å", "log10_prefactor": 13.3}, {"step": "cyclo[C(CH2)CHCHCHCH]* → cyclo[C(CH)CHCHCHCH]* + H*", "times": "2", "rev-vdW-DF2": [0.16, 0.71, 6.9, 7.9, 8.7], "r²SCAN+rVV10": [0.09, 0.68, 7.2, 8.3, 9.0], "optB88-vdW": [0.31, 0.84, 5.5, 6.8, 7.7], "RPBE": [0.31, 0.84, 5.5, 6.8, 7.7], "bonds_at_the_saddle": "C–H 1.62 Å", "log10_prefactor": 14.2}, {"step": "cyclo[C(CH)CHCHCHCH]* → cyclo[C(C)CHCHCHCH]* + H*", "times": "2", "rev-vdW-DF2": [-0.27, 0.37, 10.2, 10.8, 11.1], "r²SCAN+rVV10": [-0.32, 0.36, 10.3, 10.8, 11.2], "optB88-vdW": [-0.22, 0.42, 9.7, 10.3, 10.8], "RPBE": [-0.23, 0.4, 9.9, 10.5, 10.9], "bonds_at_the_saddle": "C–H 1.60 Å", "log10_prefactor": 14.0}, {"step": "cyclo[C(C)CHCHCHCH]* → cyclo[C(C)CCHCHCH]* + H*", "times": "2", "rev-vdW-DF2": [0.26, 0.84, 5.8, 7.1, 8.0], "r²SCAN+rVV10": [0.22, 0.84, 5.8, 7.1, 8.1], "optB88-vdW": [0.33, 0.91, 5.1, 6.5, 7.5], "RPBE": [0.34, 0.91, 5.0, 6.5, 7.5], "bonds_at_the_saddle": "C–H 1.65 Å", "log10_prefactor": 14.5}, {"step": "cyclo[C(C)CCHCHCH]* → CCHCHCHCC*", "times": "2", "rev-vdW-DF2": [-0.43, 0.79, 5.7, 7.2, 8.3], "r²SCAN+rVV10": [-0.51, 0.86, 5.1, 6.7, 7.8], "optB88-vdW": [-0.42, 0.69, 6.8, 8.1, 9.0], "RPBE": [-0.47, 0.46, 9.3, 10.2, 10.8], "bonds_at_the_saddle": "C–C 1.97 Å", "log10_prefactor": 14.2}, {"step": "CCHCHCHCC* → CCHCHCHC* + C*", "times": "2", "rev-vdW-DF2": [-0.71, 0.91, 3.8, 5.5, 6.6], "r²SCAN+rVV10": [-0.85, 1.0, 2.9, 4.7, 6.0], "optB88-vdW": [-0.72, 0.81, 4.9, 6.4, 7.4], "RPBE": [-0.7, 0.65, 6.6, 7.8, 8.6], "bonds_at_the_saddle": "C–C 2.04 Å", "log10_prefactor": 13.5}, {"step": "C* + H* → CH*", "times": "1/2", "rev-vdW-DF2": [-0.05, 0.79, 4.9, 6.4, 7.5], "r²SCAN+rVV10": [0.04, 0.86, 4.2, 5.8, 7.0], "optB88-vdW": [-0.11, 0.79, 5.0, 6.4, 7.5], "RPBE": [-0.12, 0.78, 5.1, 6.6, 7.6], "bonds_at_the_saddle": "C–H 1.62 Å", "log10_prefactor": 13.4}, {"step": "CH* + C* → CHC*", "times": "1/2", "rev-vdW-DF2": [0.3, 1.35, -1.4, 1.1, 2.9], "r²SCAN+rVV10": [0.41, 1.48, -2.8, 0.0, 1.9], "optB88-vdW": [0.32, 1.36, -1.5, 1.1, 2.8], "RPBE": [0.26, 1.31, -0.9, 1.5, 3.2], "bonds_at_the_saddle": "C–C 2.12 Å", "log10_prefactor": 13.0}, {"step": "CHC* + C* → CCHC*", "times": "1/2", "rev-vdW-DF2": [0.33, 1.23, 0.0, 2.3, 3.9], "r²SCAN+rVV10": [0.47, 1.34, -1.1, 1.4, 3.1], "optB88-vdW": [0.3, 1.25, -0.1, 2.2, 3.8], "RPBE": [0.27, 1.23, 0.1, 2.3, 3.9], "bonds_at_the_saddle": "C–C 1.90 Å", "log10_prefactor": 13.1}, {"step": "CCHC* + H* → CHCHC*", "times": "1/2", "rev-vdW-DF2": [-0.09, 0.56, 7.3, 8.3, 9.1], "r²SCAN+rVV10": [-0.06, 0.6, 6.9, 8.0, 8.8], "optB88-vdW": [-0.17, 0.56, 7.3, 8.4, 9.1], "RPBE": [-0.14, 0.56, 7.3, 8.4, 9.1], "bonds_at_the_saddle": "C–H 1.67 Å", "log10_prefactor": 13.3}, {"step": "CHCHC* + C* → CCHCHC*", "times": "1/2", "rev-vdW-DF2": [-0.28, 1.02, 2.0, 3.9, 5.3], "r²SCAN+rVV10": [-0.14, 1.16, 0.5, 2.7, 4.2], "optB88-vdW": [-0.3, 1.04, 1.8, 3.8, 5.1], "RPBE": [-0.34, 1.01, 2.1, 4.0, 5.4], "bonds_at_the_saddle": "C–C 2.00 Å", "log10_prefactor": 12.9}, {"step": "2 H* → H2*, with no saddle by assumption", "times": "7/2", "note": "Many starts of H2* fell apart as they relaxed on the learned potential PET-MAD, so the simulation lets it split and rejoin with no saddle, beside any path that has one. DFT didn't test that.", "reaction_energy_eV": {"rev-vdW-DF2": 0.71, "r²SCAN+rVV10": 0.77, "optB88-vdW": 0.67, "RPBE": 0.66}}, {"step": "H2* → H2(g)", "times": "7/2", "rev-vdW-DF2": [0.52, 0.52, 9.1, 9.9, 10.5], "r²SCAN+rVV10": [0.69, 0.69, 7.3, 8.5, 9.3], "optB88-vdW": [0.44, 0.44, 9.9, 10.6, 11.1], "RPBE": [0.28, 0.28, 11.6, 12.0, 12.3], "log10_prefactor": 14.5}, {"step": "Ru* → Ru(s)", "reaction_energy_eV": {"rev-vdW-DF2": -1.34, "r²SCAN+rVV10": -1.37, "optB88-vdW": -1.26, "RPBE": -1.24}}]}, {"dose": "O2", "sum": "2 CCHCHCHC* + 1/2 CCHCHC* + 12 O2(g) → 12 CO2(g) + 7/2 H2(g)", "steps": [{"step": "CCHCHCHC* → CCHCCHC* + H*", "times": "2", "rev-vdW-DF2": [0.57, 1.16, 2.6, 4.5, 5.8], "r²SCAN+rVV10": [0.56, 1.18, 2.4, 4.2, 5.6], "optB88-vdW": [0.7, 1.29, 1.2, 3.3, 4.8], "RPBE": [0.69, 1.28, 1.4, 3.4, 4.9], "bonds_at_the_saddle": "C–H 1.55 Å", "log10_prefactor": 14.6}, {"step": "CCHCCHC* → CCHC* + CHC*", "times": "2", "rev-vdW-DF2": [0.12, 1.18, 1.5, 3.7, 5.2], "r²SCAN+rVV10": [0.03, 1.19, 1.4, 3.6, 5.1], "optB88-vdW": [0.18, 1.19, 1.4, 3.5, 5.0], "RPBE": [0.13, 1.2, 1.3, 3.5, 5.0], "bonds_at_the_saddle": "C–C 2.12 Å", "log10_prefactor": 14.0}, {"step": "CCHCHC* → CHCHC* + C*", "times": "1/2", "rev-vdW-DF2": [0.28, 1.3, -0.4, 1.9, 3.6], "r²SCAN+rVV10": [0.14, 1.3, -0.4, 2.0, 3.6], "optB88-vdW": [0.3, 1.33, -0.7, 1.7, 3.4], "RPBE": [0.34, 1.35, -1.0, 1.5, 3.2], "bonds_at_the_saddle": "C–C 2.00 Å", "log10_prefactor": 13.4}, {"step": "CHCHC* → CCHC* + H*", "times": "1/2", "rev-vdW-DF2": [0.09, 0.65, 7.6, 8.6, 9.3], "r²SCAN+rVV10": [0.06, 0.66, 7.5, 8.5, 9.2], "optB88-vdW": [0.17, 0.73, 6.7, 7.9, 8.7], "RPBE": [0.14, 0.7, 7.0, 8.1, 8.9], "bonds_at_the_saddle": "C–H 1.67 Å", "log10_prefactor": 14.3}, {"step": "CCHC* → CHC* + C*", "times": "5/2", "rev-vdW-DF2": [-0.33, 0.91, 4.3, 5.9, 7.1], "r²SCAN+rVV10": [-0.47, 0.86, 4.7, 6.3, 7.4], "optB88-vdW": [-0.3, 0.95, 3.9, 5.6, 6.8], "RPBE": [-0.27, 0.96, 3.7, 5.5, 6.7], "bonds_at_the_saddle": "C–C 1.90 Å", "log10_prefactor": 13.9}, {"step": "O2(g) → O2*", "times": "12", "rev-vdW-DF2": [-1.0, 0.0, 5.2, 5.1, 5.1], "r²SCAN+rVV10": [-0.82, 0.0, 5.2, 5.1, 5.1], "optB88-vdW": [-1.02, 0.0, 5.2, 5.1, 5.1], "RPBE": [-0.36, 0.0, 5.2, 5.0, 4.7]}, {"step": "O2* → 2 O*, with no saddle by assumption", "times": "12", "note": "Many starts of O2* fell apart as they relaxed on the learned potential PET-MAD, so the simulation lets it split and rejoin with no saddle, beside any path that has one. DFT didn't test that.", "reaction_energy_eV": {"rev-vdW-DF2": -5.12, "r²SCAN+rVV10": -5.59, "optB88-vdW": -5.11, "RPBE": -4.73}}, {"step": "CHC* + O* → CHCO*", "times": "9/2", "rev-vdW-DF2": [0.84, 2.14, -9.6, -5.6, -2.8], "r²SCAN+rVV10": [0.98, 2.37, -12.0, -7.6, -4.5], "optB88-vdW": [0.85, 2.1, -9.2, -5.3, -2.5], "RPBE": [0.65, 2.05, -8.7, -4.9, -2.2], "bonds_at_the_saddle": "C–O 1.81 Å", "log10_prefactor": 13.2}, {"step": "CHCO* → CO* + CH*", "times": "9/2", "rev-vdW-DF2": [-0.89, 0.36, 10.0, 10.6, 11.1], "r²SCAN+rVV10": [-0.95, 0.43, 9.3, 10.1, 10.6], "optB88-vdW": [-0.99, 0.34, 10.2, 10.8, 11.3], "RPBE": [-1.11, 0.26, 11.1, 11.5, 11.9], "bonds_at_the_saddle": "C–C 1.74 Å", "log10_prefactor": 13.8}, {"step": "CH* → C* + H*", "times": "9/2", "rev-vdW-DF2": [0.05, 0.84, 5.2, 6.6, 7.6], "r²SCAN+rVV10": [-0.04, 0.82, 5.4, 6.8, 7.8], "optB88-vdW": [0.11, 0.9, 4.6, 6.1, 7.2], "RPBE": [0.12, 0.9, 4.7, 6.2, 7.2], "bonds_at_the_saddle": "C–H 1.62 Å", "log10_prefactor": 14.1}, {"step": "C* + O* → CO*", "times": "15/2", "rev-vdW-DF2": [0.25, 2.28, -10.4, -6.1, -3.2], "r²SCAN+rVV10": [0.44, 2.51, -12.7, -8.1, -4.8], "optB88-vdW": [0.18, 2.3, -10.6, -6.3, -3.3], "RPBE": [-0.21, 2.21, -9.6, -5.5, -2.6], "bonds_at_the_saddle": "C–O 1.77 Å", "log10_prefactor": 13.9}, {"step": "CO* + O* → CO2*", "times": "12", "rev-vdW-DF2": [1.39, 1.67, -4.9, -1.8, 0.4], "r²SCAN+rVV10": [1.45, 1.85, -6.7, -3.3, -0.9], "optB88-vdW": [1.46, 1.68, -5.0, -1.9, 0.3], "RPBE": [1.5, 1.68, -4.9, -1.8, 0.3], "bonds_at_the_saddle": "O–C 1.69 Å", "log10_prefactor": 12.9}, {"step": "CO2* → CO2(g)", "times": "12", "rev-vdW-DF2": [0.5, 0.5, 10.9, 11.8, 12.4], "r²SCAN+rVV10": [0.74, 0.74, 8.3, 9.7, 10.6], "optB88-vdW": [0.45, 0.45, 11.4, 12.2, 12.8], "RPBE": [-0.37, 0.0, 13.0, 13.1, 13.1], "log10_prefactor": 16.2}, {"step": "2 H* → H2*, with no saddle by assumption", "times": "7/2", "values": "as above"}, {"step": "H2* → H2(g)", "times": "7/2", "values": "as above"}]}]}, "competing_reactions": {"fastest_steps_of_each_reactant_and_ligand": {"Ru(MeCp)2*": [{"step": "Ru(MeCp)2* → Ru(cyclo[C(CH2)CHCHCHCH])(MeCp)* + H*", "values": "as above"}, {"step": "Ru(MeCp)2* → Ru(MeCp)2(g)", "rev-vdW-DF2": [1.3, 1.3, 3.5, 5.9, 7.5], "r²SCAN+rVV10": [1.64, 1.64, -0.1, 2.9, 5.0], "optB88-vdW": [1.27, 1.27, 3.9, 6.2, 7.8], "RPBE": [-0.49, 0.0, 13.0, 13.1, 13.1], "log10_prefactor": 17.3}, {"step": "Ru(MeCp)2* + O* → Ru(MeCp)* + cyclo[C(CH3)(O)CHCHCHCH]*", "note": "Its top isn't a converged saddle, but is held where a learned potential's was.", "rev-vdW-DF2": [-0.83, 2.6, 4.4, 5.7], "r²SCAN+rVV10": [-0.84, 1.05, 1.3, 3.4, 4.8], "optB88-vdW": [-0.84, 0.74, 4.6, 6.1, 7.1], "RPBE": [-0.42, 0.53, 6.9, 8.0, 8.7], "log10_prefactor": 12.6}], "O2*": [{"step": "O2* → 2 O*", "note": "Its lowest proposed path had no saddle. Any further barrier is the height of a pose on that path over the lowest one.", "rev-vdW-DF2": [-5.12, 0.0, 13.0, 13.1, 13.1], "r²SCAN+rVV10": [-5.59, 0.0, 13.0, 13.1, 13.1], "optB88-vdW": [-5.11, 0.0, 13.0, 13.1, 13.1], "RPBE": [-4.73, 0.0, 13.0, 13.1, 13.1], "log10_prefactor": 13.1}, {"step": "O2* → O2(g)", "rev-vdW-DF2": [1.0, 1.0, 5.8, 7.5, 8.7], "r²SCAN+rVV10": [0.82, 0.82, 7.7, 9.1, 10.1], "optB88-vdW": [1.02, 1.02, 5.5, 7.3, 8.5], "RPBE": [0.36, 0.36, 12.6, 13.1, 13.1], "log10_prefactor": 16.3}], "CH3OH*": [{"step": "CH3OH* → CH3OH(g)", "rev-vdW-DF2": [0.76, 0.76, 8.6, 9.8, 10.7], "r²SCAN+rVV10": [0.92, 0.92, 6.9, 8.5, 9.5], "optB88-vdW": [0.78, 0.78, 8.4, 9.6, 10.5], "RPBE": [0.12, 0.12, 13.0, 13.1, 13.1], "log10_prefactor": 16.5}, {"step": "CH3OH* → CH3O* + H*", "rev-vdW-DF2": [-0.69, 0.74, 7.1, 8.1, 8.8], "r²SCAN+rVV10": [-0.77, 0.8, 6.4, 7.5, 8.3], "optB88-vdW": [-0.65, 0.78, 6.6, 7.7, 8.5], "RPBE": [-0.46, 0.84, 6.0, 7.2, 8.0], "bonds_at_the_saddle": "O–H 1.43 Å", "log10_prefactor": 14.6}, {"step": "CH3OH* → CH2OH* + H*", "rev-vdW-DF2": [-0.25, 0.66, 6.6, 7.5, 8.2], "r²SCAN+rVV10": [-0.35, 0.64, 6.7, 7.6, 8.3], "optB88-vdW": [-0.1, 0.77, 5.3, 6.5, 7.3], "RPBE": [0.07, 4.2, 5.5, 6.5], "bonds_at_the_saddle": "C–H 1.50 Å", "log10_prefactor": 13.3}], "(MeCp)*": [{"step": "(MeCp)* → cyclo[C(CH2)CHCHCHCH]* + H*", "rev-vdW-DF2": [-0.59, 0.21, 11.7, 11.9, 12.0], "r²SCAN+rVV10": [-0.67, 0.18, 12.0, 12.1, 12.3], "optB88-vdW": [-0.52, 0.29, 10.8, 11.1, 11.4], "RPBE": [-0.42, 0.35, 10.2, 10.7, 11.0], "bonds_at_the_saddle": "C–H 1.46 Å", "log10_prefactor": 13.7}, {"step": "(MeCp)* + O* → cyclo[C(CH2)CHCHCHCH]* + OH*", "rev-vdW-DF2": [0.14, 1.25, 0.6, 2.7, 4.2], "r²SCAN+rVV10": [0.14, 1.34, -0.4, 1.9, 3.5], "optB88-vdW": [0.17, 1.32, -0.1, 2.1, 3.7], "RPBE": [0.25, 1.36, -0.6, 1.7, 3.3], "bonds_at_the_saddle": "C–H 1.38 Å, H–O 1.35 Å", "log10_prefactor": 13.7}]}, "the_precursor_alone": {"about": "One dose and purge of the precursor on the clean face at 400 °C, in rev-vdW-DF2's simulation.", "gases_given_off_less_taken_up_per_nm2": {"H2(g)": 5.3, "Ru(MeCp)2(g)": -1.5}, "left_on_each_nm2": {"CCHCHCHC*": 2.9, "CCHCHC*": 0.69, "CCHC*": 0.17}, "one_of_its_routes": "Ru(MeCp)2(g) → Ru(s) + 2 CCHCHCHC* + 1/2 CCHCHC* + 7/2 H2(g)", "steps": [{"step": "Ru(MeCp)2(g) → Ru(MeCp)2*", "values": "as above"}, {"step": "Ru(MeCp)2* → Ru(cyclo[C(CH2)CHCHCHCH])(MeCp)* + H*", "values": "as above"}, {"step": "Ru(cyclo[C(CH2)CHCHCHCH])(MeCp)* → Ru(MeCp)* + cyclo[C(CH2)CHCHCHCH]*", "values": "as above"}, {"step": "Ru(MeCp)* → Ru(cyclo[C(CH2)CHCHCHCH])* + H*", "values": "as above"}, {"step": "Ru(cyclo[C(CH2)CHCHCHCH])* → Ru* + cyclo[C(CH2)CHCHCHCH]*", "values": "as above"}, {"step": "cyclo[C(CH2)CHCHCHCH]* → cyclo[C(CH)CHCHCHCH]* + H*", "times": "2", "values": "as above"}, {"step": "cyclo[C(CH)CHCHCHCH]* → cyclo[C(C)CHCHCHCH]* + H*", "times": "2", "values": "as above"}, {"step": "cyclo[C(C)CHCHCHCH]* → cyclo[C(C)CCHCHCH]* + H*", "times": "2", "values": "as above"}, {"step": "cyclo[C(C)CCHCHCH]* → CCHCHCHCC*", "times": "2", "values": "as above"}, {"step": "CCHCHCHCC* → CCHCHCHC* + C*", "times": "2", "values": "as above"}, {"step": "C* + H* → CH*", "times": "1/2", "values": "as above"}, {"step": "CH* + C* → CHC*", "times": "1/2", "values": "as above"}, {"step": "CHC* + C* → CCHC*", "times": "1/2", "values": "as above"}, {"step": "CCHC* + H* → CHCHC*", "times": "1/2", "values": "as above"}, {"step": "CHCHC* + C* → CCHCHC*", "times": "1/2", "values": "as above"}, {"step": "2 H* → H2*, with no saddle by assumption", "times": "7/2", "values": "as above"}, {"step": "H2* → H2(g)", "times": "7/2", "values": "as above"}, {"step": "Ru* → Ru(s)", "values": "as above"}]}, "by_thermodynamics": {"about": "Each reactant's most favourable overall reaction by itself or with the film, whatever its rate, among the calculated solids and this network's gases, by rev-vdW-DF2's free energy at 300 °C.", "Ru(MeCp)2": {"reaction": "Ru(MeCp)2(g) → Ru(s) + 17/2 C(s) + 7/2 CH4(g)", "electronic energy, and free energy at 200, 300 and 400 °C with each gas at 1 bar, in eV": {"rev-vdW-DF2": [-4.5, -6.02, -6.3, -6.57], "r²SCAN+rVV10": [-4.58, -6.1, -6.38, -6.65], "optB88-vdW": [-4.69, -6.21, -6.49, -6.76], "RPBE": [-3.43, -4.95, -5.23, -5.5]}, "agreement": "The functionals agree on the sign at 300 °C, where they differ by up to 1.26 eV, or 21% of its mean size."}, "O2": {"reaction": "Ru(s) + O2(g) → RuO2(s)", "electronic energy, and free energy at 200, 300 and 400 °C with each gas at 1 bar, in eV": {"rev-vdW-DF2": [-3.52, -2.56, -2.37, -2.18], "r²SCAN+rVV10": [-3.73, -2.77, -2.58, -2.4], "optB88-vdW": [-3.79, -2.83, -2.64, -2.45], "RPBE": [-2.5, -1.54, -1.35, -1.16]}, "agreement": "The functionals agree on the sign at 300 °C, where they differ by up to 1.29 eV, or 58% of its mean size."}, "CH3OH": {"reaction": "CH3OH(g) → 1/4 CO2(g) + 3/4 CH4(g) + 1/2 H2O(g)", "electronic energy, and free energy at 200, 300 and 400 °C with each gas at 1 bar, in eV": {"rev-vdW-DF2": [-0.68, -0.99, -1.04, -1.09], "r²SCAN+rVV10": [-0.7, -1.01, -1.06, -1.11], "optB88-vdW": [-0.68, -0.99, -1.04, -1.1], "RPBE": [-0.78, -1.09, -1.15, -1.2]}, "agreement": "The functionals agree on the sign at 300 °C, where they differ by up to 0.11 eV, or 10% of its mean size."}}, "decomposition_in_the_gas": {"method": "Single points in Gaussian bases in our DFT code, on PBE0-D3(BJ) structures, for the single steps that a search with the learned potential OrbMol-v2 found likeliest. Saddles have transition-state theory's rates, and bonds that break without one a ceiling, from rejoining at every collision. The rates are for 10 Pa of the vapour in 100 Pa of N2, and are forward ones alone, so less is lost where the products rejoin. Surfaces, chains and routes of several steps aren't counted, and can be far faster. Against 5 measured rates of silanes' and aluminium alkyls' eliminations at high pressure, the rates were off by a mean factor of 18.1 in ωB97M-V, 19.8 in PBE0-D3(BJ) and 86.0 in r²SCAN-D4. As free-energy barriers, in ωB97M-V, 8 differences between them of over 0.2 eV (0.68 on average) were 29% off, and 100% had the right sign. So ωB97M-V missed our pass mark (tenfold, with differences under 50% off and 85% right in sign). No transition metal's rate was checked, nor the slowing at low pressure. These rates aren't in the simulation.", "Ru(MeCp)2": {"fastest_at_400_°C": "Ru(MeCp)2 → Ru(cyclo[C(CH2)CHCHCHCH])(MeCp) + H", "log10 of a ceiling on the calculated channels' forward rate per second at 200, 300 and 400 °C": {"ωB97M-V": [-26.0, -18.5, -13.2], "PBE0-D3(BJ)": [-24.1, -16.9, -11.9], "r²SCAN-D4": [-22.9, -16.0, -11.0], "ωB97M(2)": [-25.9, -18.4, -13.2], "CCSD(T)": [-25.8, -18.4, -13.1]}}, "O2": {"fastest_at_400_°C": "O2 → 2 O", "log10 of a ceiling on the calculated channels' forward rate per second at 200, 300 and 400 °C": {"ωB97M-V": [-48.3, -38.7, -32.0], "PBE0-D3(BJ)": [-49.1, -39.4, -32.5], "r²SCAN-D4": [-51.4, -41.2, -34.1], "ωB97M(2)": [-47.9, -38.4, -31.7], "CCSD(T)": [-45.8, -36.6, -30.2]}}, "CH3OH": {"fastest_at_400_°C": "CH3OH → CH3 + OH", "log10 of a ceiling on the calculated channels' forward rate per second at 200, 300 and 400 °C": {"ωB97M-V": [-27.2, -20.1, -15.0], "PBE0-D3(BJ)": [-26.3, -19.3, -14.4], "r²SCAN-D4": [-24.5, -17.9, -13.2], "ωB97M(2)": [-27.5, -20.3, -15.2], "CCSD(T)": [-26.8, -19.7, -14.8]}}}}, "simulated_growth": {"about": "Simulated every 25 °C. Growth is the metal's atoms a nm² in the last cycle, and counts from 0.15. It's unlimited, as in chemical vapour deposition, if it's over 30 or if a dose of the precursor by itself still deposits over a quarter as much after 200 to 1,900 s of it, on the shared steps, which lack any traps or routes that this cycle's add. That deposit may then still be changing, by tenfold or more. What one reactant deposits otherwise is named at about that share, and etching is a net loss of the metal. Such rates assume an endless supply of gas. Self-limited growth needn't be saturated, since the cycle may clear the residues that stop a reactant by itself. A window is where growth is self-limited, the metal's share of the deposit is within 9 at.% of the film's, the precursor doesn't go on depositing with its residues, and no foreign solid is named. One is named only if it's favoured at the end of every dose (in unlimited growth, of the precursor's), among the elements and the incomplete set of compounds, nearly all binary, that were calculated. The face also has to hold over one atom a nm² of each of its foreign elements, even if only in whole ligands, so a solid may be favoured within a window too. Of several, the one that gains most for each of its atoms is named, though another may be more stable. All four functionals put every checked deposition from a halide, a carbonyl or RuO4 too far uphill, by about half of its enthalpy's mean size, so a lack of growth, or etching, may be false even where they agree.", "doubt": "The precursor's carbon has no sink in the model's main runs, so any that stays shuts the face, and limits the growth by assumption. A lack of deposition by the precursor alone, or a window's upper end, is therefore no sign that it's stable. In the other limit, if its carbon can also become graphite with no barrier, which may be too easy, the precursor alone first goes on depositing at 375 °C in rev-vdW-DF2. Only bare C atoms and chains become graphite, so any other fragments can jam the face, and delay that by over 100 K. RuO2 leaves as fast as its vapour pressure in the model allows at 500 °C in RPBE. That rate is an upper bound, and the pressure can be several powers of ten off, so any etching, onset or end of growth there is unsure. Up to 400 °C the film is etched as RuO4 in only some functionals (325 to 400 °C in RPBE), so that may be their error. Whether rev-vdW-DF2 has a window rests on which adsorbates are assumed to crowd each other.", "rev-vdW-DF2": {"outcomes": {"50 to 150 °C": "no growth of Ru, with solid RuO2 favoured", "175 °C": "no growth of Ru", "200 to 650 °C": "self-limited growth"}, "°C": [100, 150, 200, 250, 300, 350, 400], "Ru in a cycle": [0, 0, 0.31, 1.4, 1.4, 1.0, 0.9], "Ru from the precursor alone, with no sink for its carbon": [0, 0, 0, 0, 0, 0, 0], "Ru from the precursor alone, if its residues can form solids, and its carbon graphite, with no barrier": [0, 0, 0, 0, 0, 0, 1.8], "C left in broken ligands by its first dose": [16, 17, 18, 18, 18, 18, 18], "at_175_°C_where_the_cycles_give_no_growth": {"left_on_each_nm2": {"CO*": 9.9, "O*": 6.9, "CCHCHCHC*": 0.37, "CCO*": 0.13}, "most_limiting_step": "None was confirmed. Making CO* → CO(g) ten times faster both ways raises the growth a few cycles later from 0.1 to 0.19, the most of 38 tried that pile up no residue, but that gain fades. Over the last 20 of 200 more cycles the mean growth is 0.15 with that haste, and 0.1 without. No other step was followed so long."}}, "r²SCAN+rVV10": {"outcomes": {"50 to 175 °C": "no growth of Ru, with solid RuO2 favoured", "200 °C": "no growth of Ru", "225 to 650 °C": "self-limited growth"}, "°C": [100, 150, 200, 250, 300, 350, 400], "Ru in a cycle": [0, 0, 0.14, 0.95, 1.5, 1.3, 0.79], "Ru from the precursor alone, with no sink for its carbon": [0, 0, 0, 0, 0, 0, 0], "Ru from the precursor alone, if its residues can form solids, and its carbon graphite, with no barrier": [0, 0.013, 0, 0, 0, 0, 0], "C left in broken ligands by its first dose": [18, 18, 17, 18, 18, 18, 18], "at_200_°C_where_the_cycles_give_no_growth": {"left_on_each_nm2": {"O*": 9.8, "CCHCHCHC*": 2.8, "CO*": 1.5, "H*": 1.2}}}, "optB88-vdW": {"outcomes": {"50 to 150 °C": "no growth of Ru, with solid RuO2 favoured", "175 °C": "no growth of Ru", "200 to 575 °C": "self-limited growth", "600 to 625 °C": "no growth of Ru", "650 °C": "etching"}, "°C": [100, 150, 200, 250, 300, 350, 400], "Ru in a cycle": [0, 0, 0.27, 1.3, 1.4, 1.0, 0.79], "Ru from the precursor alone, with no sink for its carbon": [0, 0, 0, 0, 0, 0, 0], "Ru from the precursor alone, if its residues can form solids, and its carbon graphite, with no barrier": [0, 0, 0, 0, 0, 0, 2.2], "C left in broken ligands by its first dose": [16, 16, 17, 18, 18, 18, 17], "at_175_°C_where_the_cycles_give_no_growth": {"left_on_each_nm2": {"O*": 9.1, "CCHCHCHC*": 3.4, "CCHCHC*": 0.095, "C*": 0.069}, "most_limiting_step": "H2* → H2(g), in the dose and purge of CH3OH. Its barrier on the bare face is 0.44 eV. Made ten times faster both ways, it raises the growth a few cycles later from 0.033 to 0.065, the most of 36 tried that pile up no residue. Over the last 20 of 200 more cycles the mean growth is 0.067 with that haste, and 0.033 without."}}, "RPBE": {"outcomes": {"50 to 300 °C": "no growth of Ru, with solid RuO2 favoured", "325 to 650 °C": "etching"}, "°C": [100, 150, 200, 250, 300, 350, 400], "Ru in a cycle": [0, 0, 0, 0, -0.024, -1.0, -1.1], "Ru from the precursor alone, with no sink for its carbon": [0, 0, 0, 0, 0, 0, 0], "Ru from the precursor alone, if its residues can form solids, and its carbon graphite, with no barrier": [0, 0, 0, 0, 0, 0, 0], "C left in broken ligands by its first dose": [0, 0, 0, 0, 0, 0, 0], "at_300_°C_where_the_cycles_give_no_growth": {"left_on_each_nm2": {"O*": 14}}}, "rev-vdW-DF2, if every adsorbate crowds every other": {"50 to 175 °C": "no growth of Ru, with solid RuO2 favoured", "200 to 250 °C": "no growth of Ru", "275 to 450 °C": "no growth of Ru, with solid C favoured", "475 to 525 °C": "self-limited growth, with solid C favoured", "550 to 650 °C": "etching"}}, "one_simulated_cycle": {"about": "Cycle 3 of rev-vdW-DF2's simulation at 300 °C, on each nm². Only the largest amounts are given.", "doses": [{"dose": "Ru(MeCp)2", "gases_given_off_less_taken_up": {"H2(g)": 4.9, "CO(g)": 1.6, "Ru(MeCp)2(g)": -1.4}, "left_after_its_purge": {"O*": 3.8, "CCHCHCHC*": 1.6, "CCHCHC*": 1.6, "CCHCCHC*": 0.65}}, {"dose": "O2", "gases_given_off_less_taken_up": {"O2(g)": -24, "CO2(g)": 18, "H2(g)": 4.3, "H2O(g)": 0.33}, "left_after_its_purge": {"O*": 16}}, {"dose": "CH3OH", "gases_given_off_less_taken_up": {"H2(g)": 360, "CH3OH(g)": -180, "CO(g)": 160, "CO2(g)": 13, "H2O(g)": 0.038, "HCHO(g)": 0.0099}, "left_after_its_purge": {"O*": 3.8, "CO*": 1.6, "C*": 1.3}}]}, "simulated_window_up_to_400_°C": {"rev-vdW-DF2": "200 to 400 °C", "r²SCAN+rVV10": "225 to 400 °C", "optB88-vdW": "200 to 400 °C", "RPBE": "none", "agreement": "The functionals disagree on whether there is one.", "rev-vdW-DF2, if every adsorbate crowds every other": "none", "what the precursor's own deposition leaves of each window if its carbon can also become graphite with no barrier": {"rev-vdW-DF2": "200 to 350 °C", "r²SCAN+rVV10": "225 to 400 °C", "optB88-vdW": "200 to 350 °C"}, "caveat": "Within rev-vdW-DF2's window, a long dose of the precursor by itself favours solid C. It might go on decomposing on that solid, which the model can't show, so a real window may end far lower.", "solids_within_a_cycle": "At 300 °C rev-vdW-DF2 favours solid C after Ru(MeCp)2, by 0.68 eV an atom; and RuO2 after O2, by 0.68 eV an atom; and C after CH3OH, by 0.31 eV an atom. The model keeps such atoms on top, for another dose to remove, so a real film may be less pure, or that solid."}}